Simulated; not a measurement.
{"formula": "Mg7Ga5Sn", "space_group": "Imm2", "property": "electric field gradients and quadrupole couplings", "method": {"name": "r²SCAN", "program": "dft", "known_error": "In our tests on 74 crystals, 83 quadrupole couplings of various elements lay typically 10% from the measured ones, and within 25% four times in five, though small ones can be far off."}, "notes": ["The gradients are for atoms at rest. Vzz is the tensor's principal value of largest size. A coupling is the size of eQVzz/h, for the isotope's tabulated quadrupole moment Q (Stone, IAEA, INDC(NDS)-0833, 2021). A site's number counts its element's sites in the structure's order.", "Spin–orbit coupling is left out, which can move the gradients at and beside Sn. In our tests it moved some heavy elements' by next to nothing, and Bi's in Bi₂Se₃ by over half."], "caution": "Some of these results are doubtful; see the notes after them.", "structure": {"cell": {"a": 5.49, "b": 9.664, "c": 10.063}, "sites": [["Mg", "2a", 0, 0, 0], ["Mg", "2a", 0, 0, 0.2957], ["Mg", "2b", 0, 0.5, 0.3673], ["Mg", "4d", 0, 0.3232, 0.12], ["Mg", "4d", 0, 0.3381, 0.6322], ["Ga", "2b", 0, 0.5, 0.8861], ["Ga", "8e", 0.2478, 0.2496, 0.3782], ["Sn", "2a", 0, 0, 0.6967]], "relaxed_in": "r²SCAN", "starting_structure": "a calculated one from the Alexandria database"}, "values": {"sites": {"Mg1": {"Vzz_1e21_V_per_m2": 0.59, "asymmetry": 0.89, "isotope": "25Mg", "quadrupole_coupling_size_MHz": 2.84, "highest_NQR_line_MHz": 0.764}, "Mg2": {"Vzz_1e21_V_per_m2": 0.82, "asymmetry": 0.05, "isotope": "25Mg", "quadrupole_coupling_size_MHz": 3.97, "highest_NQR_line_MHz": 1.19}, "Mg3": {"Vzz_1e21_V_per_m2": -0.75, "asymmetry": 0.68, "isotope": "25Mg", "quadrupole_coupling_size_MHz": 3.59, "highest_NQR_line_MHz": 1.0}, "Mg4": {"Vzz_1e21_V_per_m2": -0.46, "asymmetry": 0.03, "isotope": "25Mg", "quadrupole_coupling_size_MHz": 2.2, "highest_NQR_line_MHz": 0.66}, "Mg5": {"Vzz_1e21_V_per_m2": -0.28, "asymmetry": 0.39, "isotope": "25Mg", "quadrupole_coupling_size_MHz": 1.35, "highest_NQR_line_MHz": 0.393}, "Ga1": {"Vzz_1e21_V_per_m2": 2.43, "asymmetry": 0.21, "Vzz_axis": "along b", "isotope": "69Ga", "quadrupole_coupling_size_MHz": 10.1, "highest_NQR_line_MHz": 5.07}, "Ga2": {"Vzz_1e21_V_per_m2": 2.7, "asymmetry": 0.68, "Vzz_axis": "at 51° to its shortest bond (to Ga)", "isotope": "69Ga", "quadrupole_coupling_size_MHz": 11.2, "highest_NQR_line_MHz": 6.0}, "Sn": {"Vzz_1e21_V_per_m2": 5.64, "asymmetry": 0.08}}}, "ground_state": {"method": "r²SCAN", "program": "dft", "energy_above_hull_meV_per_atom": 144, "magnetic_order": "none"}, "notes_on_the_results": {"notes": ["By Löwdin's projections, Ga1's p orbital along the axis of Vzz holds 0.70 electrons, and the two across it 0.99 each on average; Ga2's p orbital along the axis of Vzz holds 0.84 electrons, and the two across it 1.00 each on average. These counts move charge from anions to cations, so they compare only between sites with like neighbours, and to about 0.03 electron. In our tests such counts followed large changes of a gradient, but not always those of about 10%.", "At Mg1, Mg2, Mg3, Mg4, Mg5 and Sn, a coarser mesh of k-points may change the gradient by up to a quarter, or by 0.04 × 10²¹ V/m² where it is small.", "Where the asymmetry is near 1, Vzz's sign and axis say little."]}, "run_times": {"this_property": ["r²SCAN single point with electric field gradients, 2 runs (13 atoms): 12 s (375 k-points) and 28 s (768 k-points) on 16 vCPUs (AMD EPYC).", "r²SCAN single point (13 atoms, 375 k-points): 21 s on 16 vCPUs (AMD EPYC).", "Together these used 16 vCPU-minutes."]}}